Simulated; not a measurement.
{"formula": "KSrYCl6", "space_group": "P-31c", "property": "spin–orbit splittings at the band edges", "method": {"name": "r²SCAN with spin–orbit coupling", "program": "dft", "known_error": "In our tests on 11 semiconductors with no atom heavier than tellurium, r²SCAN's split-off energies were typically 5% under the measured ones (in Carrier and Wei, arXiv:cond-mat/0403409), while its gaps are usually too narrow, and its spin splittings have had only one test against measurement (Sakano et al., arXiv:1205.3005)."}, "notes": ["The bands, and so the gap, were made self-consistent with spin–orbit coupling, with no atom moved.", "The crystal has an inversion, which with time reversal keeps every level twofold, so no band's spins are split.", "The remaining notes are on the crystal's structure and ground state.", "The gap of a halide in r²SCAN+rVV10 is typically 25 to 35% too narrow, by our tests."], "values": {"r²SCAN_gap_without_the_coupling_eV": 5.77, "r²SCAN_gap_with_the_coupling_eV": 5.76, "valence_top_at": "Γ", "conduction_bottom_at": "M", "valence_spin_splitting_meV": 0, "valence_spin_splitting_coefficient_α_eV_Å": 0, "conduction_spin_splitting_meV": 0, "conduction_spin_splitting_coefficient_α_eV_Å": 0}, "structure": {"cell": {"a": 7.269, "c": 12.494}, "sites": [["K", "2b", 0, 0, 0], ["Sr", "2c", "1/3", "2/3", 0.25], ["Y", "2d", "2/3", "1/3", 0.25], ["Cl", "12i", 0.0253, 0.3761, 0.6303]], "relaxed_in": "r²SCAN+rVV10", "starting_structure": "a calculated one from the Alexandria database"}, "ground_state": {"method": "r²SCAN+rVV10", "program": "dft", "energy_above_hull_meV_per_atom": 48, "magnetic_order": "none"}, "notes_on_the_results": {"notes": ["Without the coupling, neither edge is a threefold level that lies clear of the other bands, so no split-off energy is given."]}, "run_times": {"this_property": ["r²SCAN single point, 2 runs (18 atoms): 20 s (75 k-points) and 28 s (32 k-points) on 4 vCPUs (Intel Xeon).", "r²SCAN single point with band energies (18 atoms, 32 k-points, bands at 25 k-points): 14 s on 16 vCPUs (Intel Xeon).", "r²SCAN single point with band energies (18 atoms, 32 k-points, bands at 9 k-points): 22 s on 4 vCPUs (Intel Xeon).", "r²SCAN+SOC single point with band energies (18 atoms, 32 k-points, with a search for the band edges over many further k-points): 12 s on 16 vCPUs (AMD EPYC).", "Together these used 12 vCPU-minutes."]}}